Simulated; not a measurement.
{"formula": "C7H10F6O4", "space_group": "C2/c", "property": "effective masses", "method": {"name": "r²SCAN+rVV10 without spin–orbit coupling or phonons, as the bare bands' conductivity masses, averaged over each edge's carriers at 300 K", "program": "The DFT code and BoltzTraP2 26.3.1"}, "notes": ["A carrier's mass is the harmonic mean over directions.", "The distance to the next band is the least at one k-point, among the states within 0.1 eV of the edge.", "The remaining notes are on the crystal's structure and ground state.", "In a crystal of molecules, the gap in r²SCAN+rVV10 was typically 35 to 45% narrower than by G₀W₀ in our tests."], "caution": "Some of these results are doubtful; see the notes after them.", "structure": {"cell": {"a": 17.47, "b": 6.522, "c": 9.025, "beta": 107.18}, "sites": [["C", "4e", 0, 0.0767, 0.25], ["C", "8f", 0.0667, 0.209, 0.2207], ["C", "8f", 0.138, 0.0709, 0.2163], ["C", "8f", 0.1542, 0.5138, 0.85], ["H", "8f", 0.0106, 0.3558, 0.4361], ["H", "8f", 0.0247, -0.0207, 0.3511], ["H", "8f", 0.1478, 0.4521, 0.7348], ["H", "8f", 0.1493, 0.3914, 0.9282], ["H", "8f", 0.2119, 0.4097, 0.3946], ["O", "8f", 0.0439, 0.3072, 0.0771], ["O", "8f", 0.0903, 0.3462, 0.3465], ["F", "8f", 0.1134, 0.0892, 0.6204], ["F", "8f", 0.1757, -0.0041, 0.3572], ["F", "8f", 0.1922, 0.174, 0.1665]], "relaxed_in": "r²SCAN+rVV10", "starting_structure": "a measured one from the Crystallography Open Database"}, "values": {"electron_mass_mₑ": 1.5, "electron_masses_by_direction_mₑ": {"at 3° from the normal to the ab plane": 0.8, "along b": 1.9, "at 3° from a": 3.5}, "electron_density_of_states_mass_mₑ": 1.7, "effective_density_of_conduction_states_at_300_K_per_cm3": 5.8e+19, "conduction_bottom_at": "Γ", "distance_to_the_next_conduction_band_eV": 0.58, "hole_mass_mₑ": 8.7, "hole_masses_by_direction_mₑ": {"at 3° from a": 4.4, "along b": 11, "at 3° from the normal to the ab plane": 33}, "hole_density_of_states_mass_mₑ": 10, "effective_density_of_valence_states_at_300_K_per_cm3": 8.5e+20, "valence_top_at": "Γ", "distance_to_the_next_valence_band_eV": 0.0}, "ground_state": {"method": "r²SCAN+rVV10", "program": "dft", "energy_above_hull_meV_per_atom": 259, "magnetic_order": "none"}, "notes_on_the_results": {"notes": ["The remaining notes are on the crystal's structure and ground state.", "Its volume ends 7% smaller than in the measured structure from which it began. The calculation leaves out thermal and zero-point expansion."], "on_the_method": {"known_error": "We have no test on crystals of molecules or on bands as narrow as its holes', whose masses depend strongly on the functional, and whose real carriers often hop as small polarons."}}, "run_times": {"this_property": ["r²SCAN+rVV10 single point with band energies, 6 runs (54 atoms, 30 k-points): from 10 s (bands at 1 k-point) to 42 s (bands at 320 k-points) on 16 vCPUs, summing to 2.6 min.", "BoltzTraP2, band interpolation and Boltzmann transport (54 atoms, 6 bands, 484 irreducible k-points): 6 s on 4 vCPUs (AMD EPYC).", "Together these used 42 vCPU-minutes."]}}